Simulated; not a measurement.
{"formula": "NpI3", "space_group": "Cmcm", "property": "electronic permittivity and Born charges", "method": {"name": "HSE06 perturbation theory, with the ions held, on the structure from r²SCAN+rVV10, in its magnetic order and averaged over that order's domains", "program": "dft", "known_error": "In our tests of HSE06 on 15 magnetic insulators, beside four in which it gave no value or didn't finish, the electronic permittivity was typically 6% from the measured one, and no crystal's mean error was much over 10%, except in two compounds of Eu, whose values were 20 and 51% too high, but no tested crystal was made of layers or chains."}, "notes": ["The indices and the reflectance, at normal incidence, hold well below the gap and above the vibrations, and the polarisability is by Clausius and Mossotti's relation. A single permittivity is a mean over directions, and the single index and the reflectance follow from the mean electronic permittivity. The principal indices are listed lowest first, and the birefringence is their spread.", "Tensors have x along a and y in the plane of a and b, and a Born tensor is that of the atom at its site's listed position, with a row for each direction of the field. An element's sites are numbered in the structure's order.", "The structure's stability wasn't tested in HSE06.", "The values leave out spin–orbit coupling.", "The remaining notes are on the crystal's structure and ground state.", "A partly filled 5f shell has several states in r²SCAN, and a calculation can end in one that is up to 0.1 eV per atom above the lowest, with another gap and another ranking of the magnetic orders.", "The ground state's moments on neptunium are the spins alone, without the orbital moments that spin–orbit coupling brings. The real moments on neptunium, and their order, may be quite different, or they may vanish.", "r²SCAN puts the filled 5f levels of neptunium too high and the empty ones too low, so the real gap may be much wider than r²SCAN's, as it was by 1.5 to 2 eV in our tests of three dioxides.", "With spin–orbit coupling a gap in r²SCAN+rVV10 is usually too narrow, so it needn't be nearer the real one than the gap without.", "r²SCAN+rVV10 can choose the wrong magnetic order, or give one to a crystal that really has none."], "caution": "Some of these results are doubtful; see the notes after them.", "values": {"electronic_permittivity": 5.4, "refractive_index": 2.32, "principal_refractive_indices": [2.095, 2.391, 2.469], "birefringence": 0.374, "reflectance_below_the_gap": 0.159, "electronic_polarisability_Å3_per_formula_unit": 21.4, "electronic_permittivity_tensor": [[6.09, 0, 0], [0, 4.39, 0], [0, 0, 5.71]], "born_charges_e": [{"site": "Np", "mean": 3.8, "tensor": [[5.0, 0, 0], [0, 2.41, 0], [0, 0, 3.98]]}, {"site": "I1", "mean": -1.32, "tensor": [[-2.1, 0, 0], [0, -1.2, 0], [0, 0, -0.65]]}, {"site": "I2", "mean": -1.24, "tensor": [[-1.45, 0, 0], [0, -0.6, -0.13], [0, -0.09, -1.67]]}]}, "structure": {"cell": {"a": 4.316, "b": 14.059, "c": 9.961}, "sites": [["Np", "4c", 0, 0.2406, 0.25], ["I", "4c", 0, 0.5789, 0.25], ["I", "8f", 0, 0.146, 0.5659]], "relaxed_in": "r²SCAN+rVV10", "starting_structure": "a calculated one from the Materials Project"}, "ground_state": {"method": "r²SCAN+rVV10", "program": "dft", "energy_above_hull_meV_per_atom": 0, "magnetic_order": "antiferromagnetic"}, "notes_on_the_results": {"notes": ["The field's k-mesh was a little too coarse. So HSE06's response is corrected by half of the change that PBEsol+U shows from that mesh to a converged one, since HSE06's electronic permittivity changed by about that share in our tests. Uncorrected, the mean electronic permittivity is 5.38.", "Light that passes straight through the layers has indices of 2.391 and 2.469, which differ by 0.078.", "The remaining notes are on the crystal's structure and ground state.", "In its magnetic order, a distortion strains the crystal by up to 0.2% and shifts atoms by up to 0.01 Å, which is averaged out in the structure that is given.", "The ground state's band edges weren't searched for again with spin–orbit coupling, so its gap with that may be too wide."]}, "run_times": {"this_property": ["HSE06 single point (16 atoms, 12 k-points, spin-polarised): 22 min on 16 vCPUs (AMD EPYC).", "HSE06 DFPT permittivity and Born charges with their ground state (16 atoms, 12 k-points, spin-polarised): 5.6 h on 32 vCPUs (Intel Xeon).", "PBEsol+U single point, 4 runs (16 atoms, spin-polarised): from 29 s to 73 s (both of those: 24 k-points) on 4 vCPUs, summing to 3.0 min.", "PBEsol+U single point, 2 runs (16 atoms, spin-polarised): 17 s (80 k-points) and 2.2 min (24 k-points) on 16 vCPUs (AMD EPYC).", "PBEsol+U search for the lowest filling of the orbitals, 2 runs (16 atoms, 12 k-points, spin-polarised, light settings): 23 s to 4.3 min each on 4 vCPUs (AMD EPYC).", "PBEsol+U single point with band energies, 3 runs (16 atoms, 80 k-points, spin-polarised): from 26 s (bands at 11 k-points) to 1.7 min (bands at 60 k-points) on 16 vCPUs, summing to 3.1 min.", "PBEsol+U DFPT permittivity and Born charges with their ground state (16 atoms, 12 k-points, spin-polarised): 15 min on 16 vCPUs (Intel Xeon).", "PBEsol+U DFPT permittivity and Born charges with their ground state (16 atoms, 40 k-points, 192-point k-mesh for the field's response in a reduced basis, spin-polarised): 17 min on 32 vCPUs (Intel Xeon).", "Together these used 199 vCPU-hours."]}}